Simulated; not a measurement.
{"formula": "Ba5Sc6O14", "space_group": "Cmc2_1", "property": "band gap", "method": {"name": "HSE06, without phonons or spin–orbit coupling, but for the values that name the coupling", "program": "dft", "known_error": "In our tests on crystals other than halides to which it gave 4 to 6 eV, HSE06 missed 14 measured band gaps by 0.4 eV on average, nearly always too narrow, and 28 edges of absorption by as much, either way."}, "notes": ["Coordinates of k are in the reciprocal axes of the conventional cell."], "values": {"band_gap_eV": 5.06, "gap_type": "direct", "valence_top_at": "Γ", "conduction_bottom_at": "Γ", "least_direct_gap_eV": 5.06, "band_gap_with_spin_orbit_eV": 5.05}, "structure": {"cell": {"a": 12.933, "b": 12.187, "c": 11.664}, "sites": [["Ba", "4a", 0, 0.0198, 0], ["Ba", "8b", 0.1402, 0.3266, 0.0441], ["Ba", "8b", 0.1563, 0.3769, 0.4769], ["Sc", "4a", 0, 0.2021, 0.2934], ["Sc", "4a", 0, 0.487, 0.7674], ["Sc", "8b", 0.1412, 0.1496, 0.7326], ["Sc", "8b", 0.242, 0.0985, 0.2647], ["O", "4a", 0, 0.1326, 0.6734], ["O", "4a", 0, 0.1955, 0.1278], ["O", "4a", 0, 0.3609, 0.3285], ["O", "4a", 0, 0.4976, 0.6005], ["O", "8b", 0.1274, 0.1455, 0.3682], ["O", "8b", 0.1287, 0.4363, 0.8491], ["O", "8b", 0.1566, 0.1467, 0.8989], ["O", "8b", 0.218, 0.2775, 0.6644], ["O", "8b", 0.2214, 0.0269, 0.6597]], "relaxed_in": "r²SCAN", "starting_structure": "a calculated one from the Alexandria database"}, "ground_state": {"method": "r²SCAN", "program": "dft", "energy_above_hull_meV_per_atom": 128, "band_gap_eV": 4.16, "magnetic_order": "none"}, "notes_on_the_results": {"notes": ["The valence bands are as high at a point near k = (0, 0.32, 0), to within 0.01 eV.", "The gap with spin–orbit coupling is HSE06's, less the 0.01 eV that the coupling takes from the gap in r²SCAN on this structure."]}, "run_times": {"this_property": ["HSE06 single point with band energies (50 atoms, 8 k-points, bands at 5 k-points): 1.9 min on 32 vCPUs (AMD EPYC).", "r²SCAN+SOC single point with band energies (50 atoms, 16 k-points, with a search for the band edges over many further k-points): 9.3 min on 16 vCPUs (AMD EPYC).", "Together these used 3.5 vCPU-hours.", "Of these, the runs added for a study of the band edges with spin–orbit coupling (methods run: r²SCAN+SOC) used 2.5 vCPU-hours.", "A calculation may also rest on runs that weren't added for it."]}}